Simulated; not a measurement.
{"formula": "Na2Cu(OH)4", "space_group": "Pna2_1", "property": "band gap and magnetic moments under pressure", "method": {"name": "r²SCAN, from cells of slightly less and more volume with the shape and atoms relaxed, at 0 K", "program": "dft", "known_error": "In our tests of r²SCAN on nine mostly stiff crystals without moments, the gap's dE/d ln V was on average 1.0 eV from the measured one and its dE/dP 7 meV per GPa, though a soft crystal's error per GPa can be many times that, and those tests say nothing of a magnet's slopes."}, "notes": ["The remaining notes are on the crystal's structure and ground state.", "r²SCAN can choose the wrong magnetic order, or give one to a crystal that really has none."], "caution": "Some of these results are doubtful; see the notes after them.", "values": {"gap_slope_with_pressure_meV_per_GPa": -16.2, "gap_slope_with_log_volume_eV": 0.65, "least_direct_gap_slope_with_log_volume_eV": 1.71, "log_moment_slope_with_log_volume": 0.06, "hydrostatic_bulk_modulus_GPa": 40.1}, "structure": {"cell": {"a": 6.677, "b": 6.647, "c": 8.937}, "sites": [["Na", "4a", -0.0021, 0.2103, 0], ["Na", "4a", 0.2432, 0.4944, 0.2499], ["Cu", "4a", 0.2329, 0.493, 0.7499], ["O", "4a", 0.0331, 0.2814, 0.7542], ["O", "4a", 0.0536, 0.1919, 0.2489], ["O", "4a", 0.2076, 0.5146, 0.9713], ["O", "4a", 0.2381, 0.4822, 0.5281], ["H", "4a", 0.0013, 0.2413, 0.6534], ["H", "4a", 0.0127, 0.2072, 0.3516], ["H", "4a", 0.0979, 0.4563, 0.5061], ["H", "4a", 0.2686, 0.1565, 0.4895]], "relaxed_in": "r²SCAN", "starting_structure": "a measured one from the Crystallography Open Database"}, "ground_state": {"method": "r²SCAN", "program": "dft", "energy_above_hull_meV_per_atom": 0, "band_gap_eV": 1.72, "magnetic_order": "ferromagnetic", "kind_of_order_is_decided_in_this_method": false}, "notes_on_the_results": {"notes": ["With 2% less and more volume (steps of 0.02 in ln V), and the shape and atoms relaxed, in the same magnetic order, the pressure changes by +0.85 and −0.75 GPa, which is a bulk modulus of 40.1 GPa. Each 1% of volume changes a by 0.36%, b by 0.41% and c by 0.23%.", "The r²SCAN gap changes by −14 meV when squeezed and by +12 meV when stretched, so dE/d ln V is 0.65 eV and dE/dP is −16.2 meV per GPa.", "The least direct gap changes by −35 meV when squeezed and by +33 meV when stretched, so its dE/d ln V is 1.71 eV and its dE/dP is −42.8 meV per GPa.", "The integral of the spin density's size, which is 0.10 μB per atom, changes by −0.13% when squeezed and by +0.13% when stretched, so d ln m/d ln V is 0.06. The net moment doesn't change.", "A slope of under 1 eV in the volume is within the method's error, so even its sign is unsure.", "The remaining notes are on the crystal's structure and ground state.", "The magnetic order is undecided, since the lowest states are too close to rank with confidence.", "Without a U, the gap in r²SCAN of a compound with moments on an open d shell can be several times too narrow."]}, "run_times": {"this_property": ["r²SCAN relaxation in a fixed cell, 6 runs (44 atoms, 96 k-points, spin-polarised): from 48 s (2 steps) to 95 s (5 steps) on 16 vCPUs (AMD EPYC), summing to 7.8 min.", "r²SCAN single point with band energies, 3 runs (44 atoms, 96 k-points, bands at 48 k-points, spin-polarised): 46 to 51 s each on 16 vCPUs (AMD EPYC), summing to 2.5 min.", "Together these used 2.7 vCPU-hours."]}}